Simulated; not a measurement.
{"formula": "K2NiCr2Se6", "space_group": "C2/m", "property": "magnetic ground state among collinear orders", "method": {"name": "r²SCAN", "program": "dft", "known_error": "On insulators without a U in our tests, it told rightly whether a magnet has a net moment or is an antiferromagnet in 124 of 135, missed measured ordered moments by 0.4 μB on average, and gave an order to 9 of 22 that really have none. Its competing phases and elements may have used any of our builds. Put on one zero, their energies agreed within 0.13 meV per atom in nine of ten, but about one magnetic run in fifty ended in another state."}, "notes": ["The moments are spins alone, and a site's is that within a sphere whose radius is about 0.4 of its atom's shortest bond.", "A label such as Se2 counts that element's sites, in the structure's order."], "caution": "Some of these results are doubtful; see the notes after them.", "values": {"magnetic_order": "antiferromagnetic", "kind_of_order_is_decided_in_this_method": true, "net_moment_μB_per_formula_unit": 0.0, "site_moments_μB": {"Cr": [2.87, -2.87], "Se2": [0.09, -0.09]}, "list_of_orders": [{"order": "the ground state's order (spins opposed in none of the Cr–Cr pairs at 3.67 Å, all at 3.70 Å and none at 7.90 Å)", "energy_meV_per_magnetic_atom": -4.5}, {"order": "spins opposed in none of the Cr–Cr pairs at 3.67 Å, all at 3.70 Å and all at 7.90 Å", "energy_meV_per_magnetic_atom": -4.5}, {"order": "spins opposed in half of the Cr–Cr pairs at 3.67 Å, none at 3.70 Å and half at 7.90 Å", "energy_meV_per_magnetic_atom": -3.6}, {"order": "parallel spins", "energy_meV_per_magnetic_atom": 0}, {"order": "spins opposed in all of the Cr–Cr pairs at 3.67 Å, all at 3.70 Å and all at 7.90 Å", "energy_meV_per_magnetic_atom": 19.6}]}, "structure": {"cell": {"a": 6.388, "b": 10.992, "c": 7.941, "beta": 105.84}, "sites": [["K", "4g", 0, 0.1714, 0], ["Ni", "2c", 0, 0, 0.5], ["Cr", "4h", 0, 0.3338, 0.5], ["Se", "4i", 0.2596, 0, 0.3238], ["Se", "8j", 0.2202, 0.1596, 0.6728]], "relaxed_in": "r²SCAN", "starting_structure": "a calculated one from the Alexandria database"}, "ground_state": {"method": "r²SCAN", "program": "dft", "energy_above_hull_meV_per_atom": 25}, "notes_on_the_results": {"notes": ["By their coarse meshes of k-points, the list's energies can be several meV off.", "Spins are opposed in all of the Cr–Cr pairs at 3.65 Å and in none at 3.69 Å. The spins form (010) layers 1.8 to 3.7 Å apart, two up and two down.", "This is the lowest state found from 11 collinear starts. The list's distances and energies, per Cr, are from rougher runs with fewer k-points, on the structure relaxed from parallel spins. With the two compared states relaxed and with the full k-points, this state lies 7.0 meV per Cr below parallel spins. The list leaves out further states, from +0.2 up.", "Without a U, the gap in r²SCAN of a compound with moments on an open d shell can be several times too narrow."]}}